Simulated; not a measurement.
{"formula": "Bi3SbTe6", "space_group": "R-3m", "property": "core-level binding energy in X-ray photoemission", "of": {"line": "Te 3d5/2"}, "method": {"name": "HSE06 without the valence electrons' spin–orbit coupling, with a core electron taken out of one atom in a supercell of 80 atoms, and the valence electrons relaxed (ΔSCF)", "program": "dft", "known_error": "In our tests without moments, this calculation in HSE06 put 15 measured lines of elements past Ti too low by 0.4 to 2.8 eV, so only differences between one element's crystals should be set against measurements."}, "notes": ["The hole leaves the supercell charged. The DFT code adds 0.06 eV for its periodic images, with the electrons' permittivity of 19.3 to 30.3 that it gives in r²SCAN.", "Counted from the valence band's top, an energy tells as much of that top as of the atom's charge, and a spectrum that is counted from the Fermi level would lie higher.", "If the valence band's top is mainly of the p states of Te, spin–orbit coupling would raise it, and the energy with it, by tenths of an eV.", "The sites of Te are numbered as the structure lists them, and a value without a site is the mean over its atoms.", "The energies are the calculation's own, with no measured line to set their scale. In the supercell, the DFT code's search for a lower state of the electrons was off. Satellites, vibrations and surfaces are left out.", "The remaining notes are on the crystal's structure and ground state.", "The ground state's band edges weren't searched for again with spin–orbit coupling, so its gap with that may be too wide. The ground state's two gaps alone don't show whether spin–orbit coupling has inverted the bands.", "Without spin–orbit coupling, the gap in r²SCAN+rVV10 of a compound of Pb, Bi or Po can be far wider than the real one, as it is in PbTe and Bi₂Te₃.", "With spin–orbit coupling a gap in r²SCAN+rVV10 is usually too narrow, unless the bands are inverted, so it needn't be nearer the real one than the gap without."], "structure": {"cell": {"a": 8.737, "c": 31.327}, "sites": [["Bi", "18h", 0.1659, 0.8341, 0.7316], ["Sb", "6c", 0, 0, 0.3972], ["Te", "3a", 0, 0, 0], ["Te", "6c", 0, 0, 0.2126], ["Te", "9e", 0.5, 0, 0], ["Te", "18h", 0.162, 0.838, 0.5481]], "relaxed_in": "r²SCAN+rVV10", "starting_structure": "an ordered model of a disordered alloy, made by putting other elements into a structure from the Materials Project or the Crystallography Open Database and relaxing it with the learned potential PET-OMat"}, "values": {"binding_energy_from_the_valence_band_top_eV": 569.12, "binding_energy_from_the_valence_band_top_by_site_eV": {"Te1": 568.99, "Te2": 569.16, "Te3": 568.98, "Te4": 569.2}, "counted_from": "the valence band's top"}, "ground_state": {"method": "r²SCAN+rVV10", "program": "dft", "energy_above_hull_meV_per_atom": 0, "magnetic_order": "none"}, "notes_on_the_results": {"notes": ["The same calculation in plain r²SCAN gives a mean of 571.96 eV. Part of that difference is the core's own, and alike in all of the element's crystals."]}, "run_times": {"this_property": ["HSE06 single point (20 atoms, 16 k-points): 43 s on 16 vCPUs (AMD EPYC).", "r²SCAN DFPT permittivity and Born charges with their ground state (20 atoms, 4×4×4 k-mesh, further k-points of its own for the field's response): 7.1 min on 16 vCPUs (AMD EPYC).", "pydefect, image-charge correction: 2 s on 4 vCPUs (AMD EPYC).", "HSE06 ΔSCF core-level binding energy from a ground state and a spin-polarised core-hole run, 4 runs (80 atoms, 4 k-points): 87 min to 4.1 h each on 32 vCPUs, summing to 11 h.", "r²SCAN+rVV10 single point (20 atoms, 16 k-points): 10 s on 4 vCPUs (AMD EPYC).", "r²SCAN single point (20 atoms, 16 k-points): 24 s on 4 vCPUs (Intel Xeon).", "r²SCAN ΔSCF core-level binding energy from a ground state and a spin-polarised core-hole run, 4 runs (80 atoms, 4 k-points): 2.8 to 7.2 min each on 16 vCPUs (AMD EPYC), summing to 18 min.", "Together these used 354 vCPU-hours."]}}